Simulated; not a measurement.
{"formula": "Eu2SnO4", "space_group": "Pbam", "property": "Mössbauer parameters", "of": {"nucleus": "119Sn"}, "method": {"name": "r²SCAN", "program": "dft", "known_error": "In our tests its isomer shifts missed 27 measured ones by 0.12 mm/s on average, and its splittings were typically a quarter off, and too large for tin(II)."}, "notes": ["The parameters are for atoms at rest. Velocities are for the γ ray of 23.87 keV. The splitting has the sign of eQVzz, for the excited level's tabulated quadrupole moment Q of −132 mb (Stone, IAEA, INDC(NDS)-0833, 2021).", "The hyperfine field rests on the calculated magnetic order, leaves out its orbital and dipolar parts, and isn't given as a value. At Sb in Pd₂MnSb it was 15% too large (Phys. Rev. C 13, OSTI 7362589).", "The isomer shift is against CaSnO₃ or SnO₂, from the density at the nucleus by a straight line that is fitted to the measured shifts of 27 sites. How well it ranks similar crystals hasn't been tested.", "Spin–orbit coupling is left out, which can move the gradients at and beside Eu and Sn. In our tests it moved some heavy elements' by next to nothing, and Bi's in Bi₂Se₃ by over half.", "The gradients are those of the magnetic state, whose order, uneven filling of the orbitals or slight distortion can give a site a gradient or an asymmetry that the structure's symmetry forbids.", "Where the asymmetry is near 1, the signs and Vzz's axis say little.", "The remaining notes are on the crystal's structure and ground state.", "r²SCAN puts Eu's filled 4f levels too high, which narrows the gap of a compound of divalent Eu or closes it, and its volume can be 5% too small.", "Without a U, r²SCAN can turn an insulating oxide or halide with moments into a metal.", "r²SCAN can choose the wrong magnetic order in a metal."], "caution": "The crystal's structure or ground state is in some doubt; see the notes after the results.", "structure": {"cell": {"a": 6.042, "b": 9.982, "c": 3.375}, "sites": [["Eu", "4g", 0.0671, 0.3232, 0], ["Sn", "2b", 0, 0, 0.5], ["O", "4g", 0.2132, 0.05, 0], ["O", "4h", 0.1314, 0.8106, 0.5]], "relaxed_in": "r²SCAN", "starting_structure": "a calculated one from the Open Quantum Materials Database"}, "values": {"sites": {"Sn": {"isomer_shift_mm_per_s": 0.58, "quadrupole_splitting_mm_per_s": 1.15, "Vzz_1e21_V_per_m2": -12.4, "asymmetry": 0.87, "Vzz_axis": "towards a neighbouring O", "contact_hyperfine_field_T": null}}}, "ground_state": {"method": "r²SCAN", "program": "dft", "energy_above_hull_meV_per_atom": 122, "magnetic_order": "ferromagnetic"}, "notes_on_the_results": {"notes": ["At Sn the calculation gives a contact hyperfine field of +54.5 T, counted as positive along the crystal's net spin moment.", "By Löwdin's projections, Sn's valence shell holds 0.88 s and 1.45 p electrons, of which the p orbital along the axis of Vzz holds 0.50 electrons, and the two across it 0.48 each on average. These counts move charge from anions to cations, so they compare only between sites with like neighbours, and to about 0.03 electron. In our tests an imbalance of under 0.2 electron followed the gradient poorly. In a few test crystals an s electron was worth about +3.6 mm/s of shift, and a p electron −0.4.", "The remaining notes are on the crystal's structure and ground state.", "Learned potentials relaxed some other structures of this formula and put them higher, and DFT didn't calculate them, so one may still be lower.", "Going by its formulas, the lowest mixture of competing phases holds more trivalent Eu than the crystal does. r²SCAN binds that ion too weakly, and so puts the crystal too low against that mixture.", "Spin–orbit coupling takes the ground state's density of states at the Fermi level from 0.53 to 0.01 per eV per atom. So large a change may come from a sharp peak, and is then unreliable."]}, "run_times": {"this_property": ["r²SCAN single point with electric field gradients, 2 runs (14 atoms, spin-polarised): 42 s (448 k-points) and 67 s (960 k-points) on 16 vCPUs (AMD EPYC).", "r²SCAN single point (14 atoms, 448 k-points, spin-polarised): 2.1 min on 16 vCPUs (Intel Xeon).", "Together these used 63 vCPU-minutes."]}}